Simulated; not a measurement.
{"formula": "CaZn2Ge2", "space_group": "I4/mmm", "property": "surface energy and work function", "of": {"face": "(1 0 1)", "termination": "half a plane of Ca, with Zn at 0.99 Å beneath it as cut"}, "method": {"name": "r²SCAN on a slab", "program": "dft", "known_error": "In our r²SCAN tests, work functions were 0.2 eV too low on average and up to 0.7 (37 faces of 16 crystals), and five elements' mean surface energies within 21% of measurement; compounds' are untested."}, "notes": ["The surface stress is rough: in our test on one face of a metal, it went from 0.8 to 1.9 N/m with the mesh and the thickness.", "The cut leaves half of one plane on each side, and a face that ends in a whole plane can have very different values.", "The cut breaks 16.5 Ca–Ge (3.26 Å), 16.5 Ca–Zn (3.39 Å) and 8.2 Zn–Ge (2.55 Å) bonds per nm², besides 8.2 Zn–Zn (3.01 Å) contacts, for the two new faces together.", "The slab is bare and stoichiometric. A learned potential (PET-OMat) chose its cut and starting positions, from which r²SCAN relaxed it, with its middle held. A reconstruction may have been missed, and no other thickness was tried.", "The remaining notes are on the crystal's structure and ground state.", "A real form can lie above another if it is made at high pressure or temperature. DFT can also misrank two forms, as r²SCAN puts rutile above anatase, and hcp Co above bcc."], "caution": "Some of these results are doubtful; see the notes after them.", "structure": {"cell": {"a": 4.259, "c": 10.576}, "sites": [["Ca", "2a", 0, 0, 0], ["Zn", "4d", 0, 0.5, 0.25], ["Ge", "4e", 0, 0, 0.3827]], "relaxed_in": "r²SCAN", "starting_structure": "a measured one from the Crystallography Open Database", "slab": {"atoms": 40, "thickness_A": 15.8, "surface_cell": {"a": 4.26, "b": 11.4, "gamma": 90.0}}}, "values": {"surface_energy_J_per_m2": 0.79, "work_function_eV": 2.97, "tensile_surface_stress_averaged_over_directions_N_per_m": 0.9, "outer_atoms_move_out_from_slab_middle_A": {"Ca": -0.38}}, "ground_state": {"method": "r²SCAN", "program": "dft", "energy_above_hull_meV_per_atom": 23, "magnetic_order": "none"}, "notes_on_the_results": {"notes": ["Relaxed in a learned potential, the crystal itself gains a little by distorting, which may have lowered this surface energy by up to 0.04 J/m².", "Another cut of this face gives 0.82 J/m², as the mean of its two sides.", "The remaining notes are on the crystal's structure and ground state.", "Another structure of this formula, one from Alexandria in space group P4/nmm, lies 6 meV per atom below the crystal."]}, "run_times": {"this_property": ["The learned potential PET-OMat, first guess at the structure, which DFT may not use (5 atoms): 7 s on 4 vCPUs (Intel Xeon).", "The learned potential PET-OMat, screening and relaxations of candidate slabs, 4 runs (at most 112 atoms): from 44 s (1 face) to 3.1 min (12 faces) on 16 vCPUs (Intel Xeon), summing to 5.5 min.", "r²SCAN relaxation in a fixed cell, 4 runs (cell with vacuum): from 33 s (30 atoms, 45 k-points, 4 steps) to 70 s (40 atoms, 36 k-points, 5 steps) on 16 vCPUs (AMD EPYC), summing to 3.4 min.", "r²SCAN single point, 6 runs: from 23 s (10 atoms, 1,183 k-points) to 60 s (20 atoms, 169 k-points, cell with vacuum) on 16 vCPUs (AMD EPYC), summing to 4.0 min.", "r²SCAN single point, 2 runs (5 atoms): 53 s (2,873 k-points) and 71 s (2,025 k-points) on 4 vCPUs (AMD EPYC).", "Together these used 3.6 vCPU-hours.", "These runs were for 4 cuts of its faces together."]}}